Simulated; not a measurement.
{"formula": "La8SiAs3Te4", "space_group": "R-3m", "property": "optical response and colour of a metal", "method": {"name": "r²SCAN+rVV10", "program": "dft", "known_error": "In our tests on 21 metals, its reflectance near 633 nm missed the measured one by 4 percentage points in the median, but by 19 to 28 in copper, TiN and AuAl₂, and in an earlier test by 38 in VN."}, "notes": ["The spectrum is that of independent particles, without local fields or spin–orbit coupling. The free electrons' damping isn't calculated, but taken as 0.1 eV. The transitions between bands are smeared by 0.1 eV, and their lifetimes, which would smooth peaks and dips, are left out.", "A reflectance is a flat surface's at normal incidence, and the colour is that of its mirror reflection in daylight. They and ε are means over polarisations. The film is free-standing and has that mean ε, and the sunlight is AM1.5G. The sphere is far smaller than the wavelength, and a value for a range is a mean over photon energy.", "r²SCAN+rVV10 misplaces the f levels of La, so the transitions from or to them are unreliable.", "The lowest plasmon is taken as the first energy at which ε₁ rises through zero with an ε₂ under 2, or under 5 if that zero is sharp. The strongest peak of energy loss can lie far higher."], "values": {"unscreened_plasma_energy_of_free_electrons_eV": 3.45, "least_unscreened_plasma_energy_over_polarisations_eV": 3.17, "polarisation_of_plasmon_and_onset": "across c", "lowest_plasmon_eV": 1.12, "interband_onset_eV": null, "width_of_clear_window_above_plasmon_eV": 0.06, "reflectance_percent": {"450 nm": 31, "550 nm": 29, "633 nm": 23, "650 nm": 23}, "permittivity_at_633_nm": {"ε1": 6.4, "ε2": 3.7}, "interband_ε2": {"0.5 eV": 1.7, "0.75 eV": 2.8, "1 eV": 1.9, "1.25 eV": 1.8, "1.5 eV": 4.3, "2 eV": 3.4, "3 eV": 6.9, "5 eV": 8.9}, "colour_CIELAB": {"L*": 60, "a*": -6, "b*": -5, "C*": 8}, "sunlight_absorbed_by_an_opaque_piece_percent": 67, "daylight_through_a_10_nm_film_percent": 56, "width_of_hyperbolic_range_eV": 0.0, "absorption_of_a_small_sphere_in_water_um2_per_um3": {"400 to 700 nm": 9.8, "700 to 1350 nm": 12}, "mean_interband_ε2_from_800_to_2500_nm": 2.5}, "structure": {"cell": {"a": 8.885, "c": 22.244}, "sites": [["La", "6c", 0, 0, 0.2585], ["La", "18h", 0.1653, 0.8347, 0.0748], ["Si", "3a", 0, 0, 0], ["As", "9e", 0.5, 0, 0], ["Te", "3b", 0, 0, 0.5], ["Te", "9d", 0.5, 0, 0.5]], "relaxed_in": "r²SCAN+rVV10", "starting_structure": "a calculated one from the Alexandria database"}, "ground_state": {"method": "r²SCAN+rVV10", "program": "dft", "energy_above_hull_meV_per_atom": 0, "magnetic_order": "none"}, "notes_on_the_results": {"notes": ["The free electrons' plasma energy is 3.45 eV (3.6 across c and 3.2 along c). The plasmon is given for light polarised across c, where the crystal conducts best. With the transitions between bands, the lowest plasmon lies at 1.12 eV, where that polarisation's ε₁ rises through zero and ε₂, with the free electrons' part, is 1.8. By axis, the lowest plasmons are: 1.12 eV across c and none under 8 eV (a zero at 1.04 eV is too damped) along c.", "Up to 8 eV, the mean ε₂ of the transitions between bands has local peaks of 2.9 at 0.7 eV, 4.6 at 1.6 eV and 9.9 at 4.0 eV. For light polarised across c, the ε₂ of the transitions between bands is already over 1 at 0.3 eV, the lowest energy that is looked at, so no onset is given. It stays under 1 from the plasmon up to 1.18 eV, which is a clear window of 0.06 eV, less than the transitions are smeared by.", "At 633 nm, depending on the polarisation, it reflects 22% across c and 24% along c, a contrast of 2 points.", "Between 0.5 and 5 eV, a small sphere of it in water absorbs with its most prominent peak at 1.00 eV, where its cross-section for each volume is 37 μm² per μm³ and ε is −3.3 + 2.3i for the polarisation that absorbs most. By 5 eV that cross-section has risen further, to 44. The sphere's plasmon needs ε₁ near −3.5 and a small ε₂.", "From 5.77 eV to 6.01 eV, ε₁ is negative for one polarisation and positive for another, and that is the widest of several such stretches. But to count as hyperbolic it has to be larger in size than ε₂ in both, and no such range is 0.05 eV wide. Within that stretch it comes nearest at 5.88 eV, where ε is 0.46 + 8.8i across c and −0.40 + 8.0i along c."]}, "run_times": {"this_property": ["r²SCAN+rVV10 single point with independent-particle optics (16 atoms, 5×5×5 k-mesh, 334 bands, k·p interpolation between the k-points): 78 s on 16 vCPUs (AMD EPYC)."]}}